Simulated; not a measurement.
{"formula": "MnMoF6", "space_group": "P-1", "property": "Bader charges", "method": {"name": "r²SCAN+U (U = 1.7 eV on Mn and 2.7 eV on Mo), with Bader's analysis of the density", "program": "our DFT code", "known_error": "In our tests on over 100 crystals, our DFT code's and VASP's mean charges of an element differed by 0.01 e in the median, and by about 0.3 e at most, in perchlorates, where our DFT code's match a calculation with all the electrons."}, "notes": ["A Bader charge is not an oxidation state: in a salt it's usually smaller, and in an alloy it also counts how the atoms share the space.", "Our own script averages the atoms' charges, and gives any maximum of the density on a bond between two like atoms of a non-metal or metalloid to those atoms.", "The remaining notes are on the crystal's structure and ground state.", "The gap in r²SCAN+U may be too narrow, but a U on Mo or W can also open a gap in a crystal that is really a metal.", "r²SCAN+U can choose the wrong magnetic order, or give one to a crystal that really has none.", "With a U, an order of the d orbitals can distort a crystal far more than it really does."], "caution": "The crystal's structure or ground state is in some doubt; see the notes after the results.", "values": {"mean_charges_e": {"Mn": 1.71, "Mo": 2.66, "F": -0.73}, "mean_basin_volumes_Å3": {"Mn": 9.9, "Mo": 10.5, "F": 15.4}}, "structure": {"cell": {"a": 5.189, "b": 5.231, "c": 5.658, "alpha": 62.96, "beta": 62.72, "gamma": 60.74}, "sites": [["Mn", "1a", 0, 0, 0], ["Mo", "1h", 0.5, 0.5, 0.5], ["F", "2i", 0.1377, 0.7321, 0.7412], ["F", "2i", 0.2565, 0.614, 0.2659], ["F", "2i", 0.3822, 0.1266, 0.7461]], "relaxed_in": "r²SCAN+U (U = 1.7 eV on Mn and 2.7 eV on Mo)", "starting_structure": "a calculated one from the Open Quantum Materials Database"}, "ground_state": {"method": "r²SCAN+U", "program": "our DFT code", "energy_above_hull_meV_per_atom": 0, "magnetic_order": "antiferromagnetic", "kind_of_order_is_decided_in_this_method": false}, "notes_on_the_results": {"notes": ["The remaining notes are on the crystal's structure and ground state.", "The crystal's relaxation began in space group Fm-3m with 8 atoms in the primitive cell, and didn't keep that symmetry.", "The magnetic order is undecided, since the order that was lowest in rougher runs has no final run on this structure.", "The pattern of the opposed spins is in doubt, since the order that was lowest in rougher runs seems to lack a change of structure by which the ground state gained."]}, "run_times": {"this_property": ["Our DFT code, r²SCAN+U single point with Bader charges (16 atoms, 192 k-points, spin-polarised): 45 s on 16 vCPUs (AMD EPYC)."]}}